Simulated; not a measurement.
{"material": "amorphous SiO₂/largely crystalline HfO₂ with an oxide layer of 75% Mo and 25% Pb", "family": "dipole layers between amorphous silica and largely crystalline hafnia", "design": {"dopant": "Mo", "codopant": "Pb", "share": 25}, "added_cations_1e14_per_cm2": {"Mo": 5.44, "Pb": 1.81}, "method": "Learned potentials made this structure. NEP89 quenched the two films, and PET-MAD relaxed them, and then, with every mass set to 25 u, melted the middle of the stack at 5000 K, held it at 3200 K for 4.5 ps, cooled it to 1400 K in 9 ps and then to 100 K, and relaxed it. r²SCAN at 500 eV (PAW, Γ point, dipole correction) then relaxed it for up to 12 steps, towards 0.12 eV/Å. Atoms tagged 0 stayed where the potentials put them, and those tagged 2 moved as one body. The undoped stacks' and crystalline oxides' values were calculated beforehand in the DFT code, with the same PAW files. A threshold shift is the vacuum step of a blank, which is the same stack with a layer of HfO₂, less this stack's.", "check_against_measurements": "This method missed its check: for six elements, differences between mean shifts were 0.32 V off, where 0.25 was allowed and predicting no change gives 0.44. That supports a large change's direction, and not its size. The other quantities are unchecked. No measured shift was compared for Mo. No measured shift was compared for Pb.", "limits": "There is no silicon channel, gate metal or fixed charge, and the layer was put at the interface by hand. The potentials have no explicit long-range electrostatics. PET-MAD's energies favour large dipoles more than r²SCAN's do, so it probably exaggerates differences between layers. The slab's free faces can set its gap. The melt's height is fixed by an assumed volume for each oxide, which the added thickness mostly repeats.", "note": "This is one small glass. Its step scatters from glass to glass by 0.6 to 1.2 V, depending on the layer, so only the mean of many is a prediction. A state's shares are as the DFT code divides it among the atoms, and another division would give other shares.", "zero_of_the_shifts": "The blank only adds HfO₂ to HfO₂, which should shift nothing, yet its vacuum step lies 0.26 ± 0.05 V from that of the stack with no layer, for an unknown cause. So the zero of these shifts is unsure by about that much, and those from the blank were mostly more negative than the measured ones.", "threshold_shift_of_all_cells_V": {"mean": -0.467, "standard_error": 0.072, "cells": 124, "mean_from_the_stack_with_no_layer": -0.209}, "r2SCAN": {"vacuum_step_hafnia_less_silica_eV": -0.46, "slab_gap_eV": 2.377, "highest_filled_state_shares": {"O": 0.95, "Si": 0.0, "Hf": 0.05, "Mo": 0.0, "Pb": 0.0}, "lowest_empty_state_shares": {"O": 0.38, "Si": 0.02, "Hf": 0.01, "Mo": 0.58, "Pb": 0.01}, "threshold_shift_V": -1.125, "largest_force_left_eV_per_angstrom": 0.098, "dopants": {"Mo": {"effective_coordination_number": 4.03, "oxygen_bond_angstrom": 1.789, "share_of_its_oxygens_on_Si": 0.12, "share_of_its_oxygens_on_Hf": 0.48}, "Pb": {"effective_coordination_number": 3.9, "oxygen_bond_angstrom": 2.381, "share_of_its_oxygens_on_Si": 0.11, "share_of_its_oxygens_on_Hf": 0.44}}, "Si_O_Si_bridges": 46, "oxygens_on_one_Si": 4, "O_O_bonds": 0}, "structure_from_the_learned_potentials": {"cell_angstrom": [10.5, 10.5, 31.0], "elements": "O O Si O O O O Si O O O Si O O O Si O Si Si O O O O O O O Si O Si Si O O O Si O O Si O Si O Si O O O O Si O O Si O Si O O O O Si O O Si O O Si Si O O Si Si O Si Si O O O Hf O Hf O Hf Hf Hf Hf Hf O O O O O Hf O O O O O O O Hf O Hf O Hf O Hf O O Hf O Hf O Hf O O O Hf O O O O Hf O O O O O Hf O Hf Hf O O O Hf O Hf O O O O Hf O Hf O O O O O O Mo O O Mo Mo O Mo Pb O O Pb O O O O O Mo O O O O O O Mo O O", "tags": "0111011001111001111101001101100101010000011001100000110001111011000011011112221212222212111212112221222111221211112221221212112112111111222221211111111111111111111111111111", "positions_angstrom": [[8.967, 6.445, 8.458], [10.052, 10.177, 13.359], [1.254, 3.367, 12.154], [4.889, 6.804, 10.043], [9.405, 0.626, 8.344], [8.504, 6.11, 12.693], [9.152, 4.83, 10.507], [9.169, 3.607, 6.589], [5.308, 5.463, 5.63], [2.188, 4.468, 19.994], [7.999, 8.695, 12.772], [7.561, 7.301, 12.104], [3.61, 8.171, 12.037], [7.286, 8.563, 8.222], [1.901, 3.538, 7.871], [0.413, 0.423, 12.231], [7.301, 0.166, 10.084], [2.037, 4.329, 9.265], [8.95, 10.487, 9.761], [2.811, 9.537, 9.965], [4.008, 9.13, 7.711], [3.63, 4.683, 9.409], [6.119, 5.39, 8.063], [0.86, 5.498, 9.131], [4.79, 10.391, 11.525], [7.884, 10.062, 14.99], [3.455, 10.267, 8.706], [6.806, 1.675, 13.634], [3.298, 9.66, 11.5], [6.698, 5.622, 6.511], [3.082, 10.198, 5.549], [9.962, 0.517, 10.903], [2.336, 0.606, 7.882], [8.924, 9.194, 14.029], [7.866, 4.524, 6.164], [0.662, 1.956, 12.603], [9.377, 0.523, 6.717], [7.292, 7.122, 6.155], [1.704, 3.716, 6.268], [3.676, 7.601, 5.415], [1.979, 0.696, 6.288], [1.935, 10.242, 12.204], [5.997, 7.032, 12.43], [3.804, 6.419, 7.595], [4.608, 0.813, 9.229], [3.949, 4.436, 13.204], [6.079, 2.161, 11.09], [8.884, 2.026, 6.265], [8.414, 7.812, 9.132], [9.402, 3.874, 8.174], [4.685, 5.792, 8.786], [0.396, 0.261, 6.14], [1.591, 3.453, 10.56], [1.102, 5.734, 15.484], [2.661, 4.949, 5.705], [9.754, 5.168, 9.079], [0.123, 4.007, 5.907], [0.104, 4.449, 12.596], [6.58, 2.81, 12.489], [3.775, 5.674, 12.196], [7.682, 7.341, 10.502], [7.172, 8.71, 6.588], [9.075, 4.722, 12.1], [2.653, 3.513, 12.948], [8.358, 9.813, 6.219], [4.127, 9.036, 6.094], [3.829, 6.07, 6.012], [2.122, 2.226, 5.712], [4.596, 6.943, 11.641], [5.745, 0.709, 10.442], [5.762, 9.239, 5.922], [9.451, 8.935, 9.589], [3.074, 0.218, 17.549], [3.882, 8.428, 20.225], [5.9, 1.757, 16.296], [3.956, 9.397, 24.05], [0.455, 5.516, 25.53], [2.204, 1.56, 25.153], [4.889, 0.966, 18.041], [7.452, 4.153, 24.06], [5.736, 5.918, 21.493], [2.205, 6.812, 25.158], [9.195, 5.563, 23.578], [7.457, 7.961, 25.585], [9.192, 0.312, 23.567], [0.454, 7.958, 25.581], [3.98, 1.746, 21.634], [0.454, 4.15, 24.055], [7.336, 9.639, 21.658], [5.654, 9.887, 16.731], [7.471, 1.686, 21.674], [5.707, 8.282, 23.769], [2.173, 1.998, 19.922], [2.203, 5.562, 23.575], [0.445, 9.679, 21.907], [0.544, 8.413, 20.227], [7.452, 2.708, 25.582], [7.454, 9.399, 24.05], [9.201, 3.036, 23.766], [9.282, 5.786, 21.504], [9.204, 8.282, 23.766], [0.453, 9.398, 24.052], [7.449, 0.266, 25.524], [2.197, 7.24, 19.954], [5.646, 0.561, 21.387], [0.052, 0.839, 17.842], [9.2, 1.562, 25.152], [5.703, 3.036, 23.769], [2.196, 0.618, 21.46], [5.706, 5.565, 23.576], [0.398, 1.718, 21.671], [3.866, 4.876, 14.759], [0.506, 3.224, 20.247], [4.272, 7.804, 18.261], [3.956, 0.263, 25.523], [2.206, 3.033, 23.763], [0.455, 2.706, 25.576], [9.203, 0.574, 21.431], [5.702, 0.313, 23.565], [3.955, 7.957, 25.58], [7.604, 6.911, 21.664], [2.205, 8.283, 23.766], [5.016, 10.151, 19.618], [5.706, 6.812, 25.163], [5.737, 4.612, 19.861], [3.857, 3.219, 20.176], [5.702, 1.559, 25.153], [5.815, 1.949, 19.801], [4.002, 4.455, 21.886], [0.446, 0.265, 25.523], [7.471, 3.2, 20.278], [9.225, 9.631, 20.013], [2.235, 5.844, 21.466], [5.852, 7.682, 20.371], [4.192, 2.841, 18.159], [7.378, 4.425, 21.937], [7.451, 5.516, 25.54], [9.203, 6.813, 25.162], [3.951, 2.705, 25.582], [3.954, 4.149, 24.057], [2.201, 0.31, 23.57], [0.496, 4.411, 21.938], [3.954, 5.515, 25.532], [3.979, 9.692, 21.928], [1.153, 9.971, 15.633], [4.997, 10.32, 14.277], [1.331, 10.186, 17.311], [9.629, 8.039, 14.832], [9.203, 4.399, 20.107], [9.333, 2.41, 17.665], [6.319, 0.546, 15.016], [9.096, 2.209, 16.002], [2.426, 4.678, 15.98], [5.572, 4.558, 17.425], [5.789, 6.987, 16.014], [1.949, 3.048, 16.064], [1.235, 7.717, 14.31], [3.238, 5.264, 17.417], [9.203, 1.912, 19.767], [5.394, 3.769, 12.996], [7.714, 3.158, 18.129], [0.091, 3.568, 18.033], [7.746, 8.292, 20.147], [2.168, 9.749, 20.011], [3.314, 8.24, 15.676], [3.951, 6.953, 21.698], [0.797, 8.675, 18.046], [7.289, 8.478, 18.538], [8.004, 3.55, 12.408], [4.769, 8.223, 16.624], [0.457, 6.952, 21.701], [9.247, 7.18, 19.852]]}, "structure_after_r2SCAN": {"cell_angstrom": [10.5, 10.5, 31.0], "elements": "O O Si O O O O Si O O O Si O O O Si O Si Si O O O O O O O Si O Si Si O O O Si O O Si O Si O Si O O O O Si O O Si O Si O O O O Si O O Si O O Si Si O O Si Si O Si Si O O O Hf O Hf O Hf Hf Hf Hf Hf O O O O O Hf O O O O O O O Hf O Hf O Hf O Hf O O Hf O Hf O Hf O O O Hf O O O O Hf O O O O O Hf O Hf Hf O O O Hf O Hf O O O O Hf O Hf O O O O O O Mo O O Mo Mo O Mo Pb O O Pb O O O O O Mo O O O O O O Mo O O", "tags": "0111011001111001111101001101100101010000011001100000110001111011000011011112221212222212111212112221222111221211112221221212112112111111222221211111111111111111111111111111", "positions_angstrom": [[8.967, 6.445, 8.458], [10.168, 10.174, 13.422], [1.27, 3.376, 12.174], [4.922, 6.822, 10.018], [9.405, 0.626, 8.344], [8.447, 6.037, 12.693], [9.15, 4.805, 10.505], [9.169, 3.607, 6.589], [5.308, 5.463, 5.63], [2.758, 4.163, 20.394], [8.153, 8.64, 12.8], [7.601, 7.296, 12.117], [3.573, 8.096, 12.007], [7.286, 8.563, 8.222], [1.901, 3.538, 7.871], [0.461, 0.401, 12.239], [7.31, 0.148, 10.08], [2.038, 4.332, 9.268], [8.963, 10.478, 9.766], [2.809, 9.511, 9.947], [4.008, 9.13, 7.711], [3.631, 4.687, 9.397], [6.119, 5.39, 8.063], [0.86, 5.498, 9.131], [4.805, 10.289, 11.507], [8.07, 9.964, 15.037], [3.455, 10.267, 8.706], [6.858, 1.625, 13.79], [3.3, 9.595, 11.481], [6.698, 5.622, 6.511], [3.082, 10.198, 5.549], [9.967, 0.472, 10.935], [2.336, 0.606, 7.882], [9.098, 9.114, 14.051], [7.866, 4.524, 6.164], [0.726, 1.936, 12.578], [9.377, 0.523, 6.717], [7.292, 7.122, 6.155], [1.704, 3.716, 6.268], [3.676, 7.601, 5.415], [1.979, 0.696, 6.288], [1.973, 10.217, 12.194], [6.02, 7.132, 12.425], [3.804, 6.419, 7.595], [4.608, 0.813, 9.229], [3.981, 4.441, 13.228], [6.067, 2.061, 11.212], [8.884, 2.026, 6.265], [8.414, 7.812, 9.132], [9.402, 3.874, 8.174], [4.685, 5.792, 8.786], [0.396, 0.261, 6.14], [1.616, 3.472, 10.58], [1.496, 5.923, 16.168], [2.661, 4.949, 5.705], [9.754, 5.168, 9.079], [0.123, 4.007, 5.907], [0.075, 4.411, 12.607], [6.582, 2.712, 12.609], [3.921, 5.587, 12.108], [7.713, 7.352, 10.514], [7.172, 8.71, 6.588], [9.045, 4.665, 12.099], [2.642, 3.574, 12.998], [8.358, 9.813, 6.219], [4.127, 9.036, 6.094], [3.829, 6.07, 6.012], [2.122, 2.226, 5.712], [4.639, 6.934, 11.622], [5.747, 0.662, 10.458], [5.762, 9.239, 5.922], [9.466, 8.93, 9.56], [3.526, -0.063, 17.899], [4.421, 8.111, 20.609], [6.254, 1.564, 16.586], [4.517, 9.082, 24.454], [1.016, 5.201, 25.934], [2.764, 1.246, 25.558], [5.378, 0.658, 18.408], [8.013, 3.838, 24.464], [6.285, 5.583, 21.885], [2.766, 6.498, 25.562], [9.756, 5.248, 23.982], [8.018, 7.646, 25.989], [9.753, -0.002, 23.971], [1.015, 7.644, 25.985], [4.551, 1.44, 22.035], [1.015, 3.835, 24.46], [7.853, 9.304, 22.021], [6.105, 9.662, 16.973], [8.027, 1.36, 22.065], [6.268, 7.968, 24.173], [2.728, 1.68, 20.339], [2.764, 5.247, 23.979], [1.03, 9.375, 22.327], [1.075, 8.099, 20.661], [8.013, 2.393, 25.987], [8.015, 9.084, 24.454], [9.762, 2.722, 24.17], [9.81, 5.479, 21.906], [9.764, 7.968, 24.17], [1.014, 9.083, 24.456], [8.01, -0.049, 25.928], [2.74, 6.925, 20.369], [6.19, 0.258, 21.77], [0.528, 0.476, 18.145], [9.761, 1.247, 25.556], [6.264, 2.721, 24.173], [2.756, 0.296, 21.869], [6.267, 5.25, 23.981], [0.965, 1.414, 22.101], [3.904, 5.079, 14.711], [1.064, 2.91, 20.666], [4.674, 7.671, 18.586], [4.517, -0.052, 25.927], [2.767, 2.718, 24.168], [1.016, 2.391, 25.98], [9.783, 0.276, 21.84], [6.262, -0.002, 23.969], [4.516, 7.643, 25.985], [8.129, 6.613, 22.092], [2.766, 7.968, 24.17], [5.512, 9.863, 19.991], [6.267, 6.497, 25.567], [6.294, 4.277, 20.241], [4.408, 2.908, 20.586], [6.263, 1.244, 25.557], [6.385, 1.621, 20.161], [4.568, 4.143, 22.286], [1.007, -0.05, 25.927], [8.042, 2.859, 20.662], [9.807, 9.317, 20.464], [2.786, 5.535, 21.872], [6.401, 7.302, 20.67], [4.701, 2.525, 18.559], [7.933, 4.101, 22.322], [8.012, 5.201, 25.944], [9.764, 6.498, 25.566], [4.512, 2.39, 25.987], [4.515, 3.835, 24.461], [2.762, -0.004, 23.974], [1.053, 4.114, 22.337], [4.515, 5.2, 25.936], [4.543, 9.379, 22.314], [1.635, 9.545, 15.988], [5.113, 10.248, 14.595], [1.826, 9.82, 17.678], [9.843, 7.952, 14.803], [9.756, 4.091, 20.507], [9.94, 2.12, 18.026], [6.513, 0.445, 15.202], [9.774, 2.104, 16.346], [2.869, 4.801, 16.262], [6.157, 4.196, 17.797], [6.432, 6.689, 16.543], [2.362, 3.187, 16.235], [1.499, 7.621, 14.609], [3.957, 5.098, 17.604], [9.8, 1.594, 20.181], [5.38, 3.655, 13.12], [8.3, 2.784, 18.508], [0.701, 3.238, 18.485], [8.258, 7.992, 20.568], [2.699, 9.436, 20.408], [3.994, 7.869, 15.866], [4.516, 6.639, 22.092], [1.335, 8.335, 18.455], [7.86, 8.336, 18.965], [7.988, 3.479, 12.41], [5.324, 7.933, 16.964], [0.99, 6.646, 22.113], [9.756, 6.88, 20.252]]}, "run_times": ["melt and quench of 2 cells with the learned potential PET-MAD, 64 runs (172 atoms): 2,298 to 9,386 s each on 4 vCPUs (AMD EPYC, Intel Xeon).", "r²SCAN relaxation, 128 runs (172 atoms): 112 to 1,208 s each on 16 vCPUs (AMD EPYC, Intel Xeon).", "HSE06 single point, 4 runs (172 atoms): 526 to 946 s each on 16 vCPUs (AMD EPYC, Intel Xeon)."]}